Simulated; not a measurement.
{"formula": "Sr4Pd3Bi8", "space_group": "P-4m2", "property": "orbital make-up of the electronic states", "method": {"name": "r²SCAN+rVV10, with Löwdin's projections of the states", "program": "our DFT code", "known_error": "In our tests on 61 crystals, our DFT code and VASP agreed within 0.05 eV on a centre and 1 point on a share nine times in ten, but another choice of orbitals often changes a share by 10 to 60% of itself, and typically moves a centre by 0.1 eV, or by 0.3 for an early metal's d and 0.7 for a metal's p."}, "notes": ["Our DFT code projects the states on free atoms' orbitals, made orthogonal by Löwdin's method, and our own script averages over energy, so counts and shares are approximate.", "A shell's centre is the mean energy of the middle 80% of its filled states, over all its element's atoms, and its marks are the means around their 10% and 90% points. Its count includes its share of the bonds, so a formally empty shell has one too.", "Energies are from the Fermi level, and states are counted down to −12 eV, or −17 for Bi 6s and Bi 6p. A shell may have gaps between its marks, so its centre is a mean and needn't be a level. Weight in a distant band can pull a mark far out, and the centre too.", "Densities of states are of both spins, and are converged to about 5%, except beside narrow peaks and in dips. Those at the Fermi level are averaged over about 0.1 eV, so beside a steep edge they take in its tail.", "The rest of the states lies in shells that aren't named, such as most elements' outer s, or in no orbital, as between the atoms. Most metals' empty p shells aren't projected on, so their neighbours' counts and shares take in part of that weight.", "The empty d shell of Sr is projected on for the shares, and not for the counts.", "The d shell of Sr is wide enough to take in part of the neighbours' states, so its weight at the Fermi level can be too high.", "These states are calculated without spin–orbit coupling, which would split Bi 6p."], "structure": {"cell": {"a": 4.672, "c": 20.531}, "sites": [["Sr", "2g", 0, 0.5, 0.1216], ["Sr", "2g", 0, 0.5, 0.6179], ["Pd", "1a", 0, 0, 0], ["Pd", "1b", 0.5, 0.5, 0], ["Pd", "1c", 0.5, 0.5, 0.5], ["Bi", "2e", 0, 0, 0.2503], ["Bi", "2f", 0.5, 0.5, 0.2512], ["Bi", "2g", 0, 0.5, 0.4368], ["Bi", "2g", 0, 0.5, 0.9284]], "relaxed_in": "r²SCAN+rVV10", "starting_structure": "a calculated one from the Alexandria database"}, "values": {"filled_shells": {"Pd 4d": {"electrons_per_atom": 9.4, "centre_eV": -3.15, "lower_mark_eV": -4.2, "upper_mark_eV": -1.7}, "Bi 6s": {"electrons_per_atom": 1.8, "centre_eV": -10.75, "lower_mark_eV": -11.7, "upper_mark_eV": -7.0}, "Bi 6p": {"electrons_per_atom": 3.7, "centre_eV": -2.17, "lower_mark_eV": -4.3, "upper_mark_eV": -0.4}}, "states_at_the_fermi_level_per_eV_per_atom": 0.59, "mean_states_per_eV_per_atom_in_ranges_from_the_fermi_level": {"−1.5 to 0 eV": 0.71, "−0.3 to 0 eV": 0.64, "0 to 0.3 eV": 0.54, "0 to 1.5 eV": 0.44}, "shares_at_the_fermi_level_percent": {"Bi 6p": 62, "Sr 4d": 21, "Pd 4d": 12, "Bi 6s": 2, "the rest": 3}, "states_at_the_fermi_level_per_eV_per_atom_of_its_element": {"Sr 4d": 0.45, "Pd 4d": 0.35, "Bi 6s": 0.023, "Bi 6p": 0.68}}, "ground_state": {"method": "r²SCAN+rVV10", "program": "our DFT code", "energy_above_hull_meV_per_atom": 72, "magnetic_order": "none"}, "notes_on_the_results": {"notes": ["Within 1.5 eV of the Fermi level the density of states, per eV and atom and averaged over about 0.1 eV, is highest (0.89) at −1.10 eV. Within 1.5 eV of the Fermi level it is lowest (0.28) at the upper end of that range."]}, "run_times": {"this_property": ["Our DFT code, r²SCAN+rVV10 single point with density of states, 2 runs (15 atoms, 192 k-points, 784-point k-mesh for the density of states): 63 s to 2.5 min each on 16 vCPUs.", "Of these, the runs added for the analysis of the shells (methods run: r²SCAN+rVV10) used 41 vCPU-minutes.", "Of these, the runs added for the analysis of the Fermi level (methods run: r²SCAN+rVV10) used 17 vCPU-minutes.", "A calculation may also rest on runs that weren't added for it."]}}